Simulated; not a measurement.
{"formula": "Ag2Zn3F8", "space_group": "C2/m", "property": "point defect", "of": {"defect": "F vacancy", "site": ["F", "8j", 0.0988, 0.223, 0.1886]}, "method": {"name": "HSE06 supercell at one k-point, with the atoms held where r²SCAN left them after a search in PBEsol, and corrected for its size", "program": "VASP 6.6.1, with our DFT code for the band gap and the permittivities, and pydefect 0.10.1 for the correction", "known_error": "Seven anion vacancies' levels were 0.5 eV from measured ones on average."}, "notes": ["Only the nearest neighbours are listed, so longer bonds may be left out.", "The remaining notes are on the crystal's structure and ground state.", "r²SCAN puts Cu's and Ag's filled d levels too high, so such a compound's gap is typically 1 to 2 eV too narrow, and can close."], "caution": "Some of these results are doubtful; see the notes after them.", "structure": {"cell": {"a": 10.942, "b": 6.244, "c": 5.277, "beta": 92.03}, "sites": [["Ag", "4i", 0.2786, 0, 0.9839], ["Zn", "2a", 0, 0, 0], ["Zn", "4h", 0, 0.2585, 0.5], ["F", "4i", 0.0974, 0, 0.6749], ["F", "4i", 0.3969, 0, 0.3633], ["F", "8j", 0.0988, 0.223, 0.1886]], "relaxed_in": "r²SCAN", "starting_structure": "a calculated one from the Alexandria database"}, "values": {"host_band_gap_eV": 3.6, "stable_charges": [1, -1], "transition_levels": [{"charges": "+1/-1", "above_valence_band_eV": 2.74, "below_conduction_band_eV": 0.86}]}, "ground_state": {"method": "r²SCAN", "program": "our DFT code", "energy_above_hull_meV_per_atom": 57, "magnetic_order": "none"}, "notes_on_the_results": {"notes": ["Charges from +1 to −1 were calculated, in a supercell of 78 atoms whose images lie 10.6 Å apart. There, at one mean-value k-point, away from Γ, VASP relaxed ten defect structures with PBEsol, and then, with r²SCAN, the best at each charge that the defect held. A relaxation stops, often at its first step in the second functional, once it is predicted to gain under 4 meV more in the first or 8 meV in the second, and that gain is counted. One that runs out of steps may have up to 50 meV left. The size correction (after Kumagai and Oba) uses a static permittivity of 6.9 to 8.3 by axis. Of three sites it is on the one that is lowest at a charge of +1, by 0.12 and 0.39 eV in PBEsol. Its other charges were started only there, and on another site its levels may differ.", "VASP then ran HSE06 on three of the defect's structures and on the perfect cell, with the atoms held. Those are the states that were stable in r²SCAN or might become so, and the hybrid hasn't tested any other charge. The valence-band top is the perfect cell's highest level, moved by r²SCAN's step from its k-point to the true top, and the gap of 3.6 eV is HSE06's by our DFT code.", "As the Fermi level rises through the gap, the defect's charge goes from +1 to −1. (+1/−1) lies 2.74 eV above the valence-band top and 0.86 eV below the conduction-band bottom. It takes more than one electron at once (negative U), and there the charge 0 lies 0.19 eV higher.", "Counting from the valence-band top, the study from r²SCAN's energies, in the same gap, has (+1/−1) at 2.53 eV.", "At a charge of +1, its 2 nearest Zn (at first 2.01 Å away) move by 0.2 to 0.4 Å outwards, and its nearest Ag (at first 2.39 Å away) moves about 0.1 Å inwards. At a charge of −1, one Ag atom nearby moves 1.6 Å towards the site, and then has 1 F at 2.23 Å, 1 Ag at 2.56 Å and 1 Zn at 2.62 Å, while one other Ag atom moves 1.5 Å.", "HSE06 often makes so wide a gap too narrow, by a few tenths of an eV or, in the widest, by over 2 eV, so levels may lie further from one edge or both than is given, and one just inside the true gap may be missed."]}, "run_times": {"this_property": ["Our DFT code, r²SCAN single point (13 atoms, 50 k-points): 7 s on 4 vCPUs (Intel Xeon).", "Our DFT code, HSE06 single point (13 atoms, 50 k-points): 31 s on 16 vCPUs (AMD EPYC).", "Our DFT code, r²SCAN single point with band energies (13 atoms, 135 k-points, bands at 4 k-points): 11 s on 4 vCPUs (Intel Xeon).", "Our DFT code, r²SCAN DFPT Γ-point phonons, permittivity and Born charges with their ground state (13 atoms, 90 k-points, further k-points of its own for the field's response): 63 s on 16 vCPUs (Intel Xeon).", "pydefect, finite-size charge corrections, 11 runs: 2 to 3 s each on 4 vCPUs, summing to 26 s.", "Its runs, timed or not, include those on the perfect crystal, and the semilocal search for the defect's structures."]}}